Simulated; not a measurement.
{"formula": "Co3Zn10", "space_group": "Fmm2", "property": "Bader charges", "method": {"name": "r²SCAN, with Bader's analysis of the density", "program": "our DFT code", "known_error": "In our tests on over 100 crystals, our DFT code's and VASP's mean charges of an element differed by 0.01 e in the median, and by about 0.3 e at most, in perchlorates, where our DFT code's match a calculation with all the electrons."}, "notes": ["Sites are numbered by element in the order of the structure's list, and are given only where an element's atoms differ by 0.05 e or more.", "A Bader charge is not an oxidation state: in a salt it's usually smaller, and in an alloy it also counts how the atoms share the space.", "Our own script averages the atoms' charges, and gives any maximum of the density on a bond between two like atoms of a non-metal or metalloid to those atoms.", "Electrons between the atoms, as in an electride, count as an atom's unless the density has a maximum there.", "The remaining notes are on the crystal's structure and ground state.", "r²SCAN puts the magnetic metals Cr, Fe and Co too low in energy beside many of their compounds, so one that has been made can seem unstable, most of all where that element is among its competing phases.", "r²SCAN can give a metal moments that are too large, or that the real one lacks, and can choose the wrong order."], "structure": {"cell": {"a": 12.513, "b": 12.413, "c": 8.811}, "sites": [["Co", "8c", 0, 0.1657, 0], ["Co", "8d", 0.0944, 0, 0.0721], ["Co", "8d", 0.1688, 0, 0.3331], ["Zn", "4a", 0, 0, 0.5302], ["Zn", "4a", 0, 0, 0.8165], ["Zn", "8c", 0, 0.1045, 0.2758], ["Zn", "8c", 0, 0.1934, 0.7151], ["Zn", "8d", 0.2029, 0, 0.6112], ["Zn", "16e", 0.1291, 0.1777, 0.4734], ["Zn", "16e", 0.1757, 0.1211, 0.8694], ["Zn", "16e", 0.1788, 0.1762, 0.1689]], "relaxed_in": "r²SCAN", "starting_structure": "a guess, made by putting other elements into another crystal's structure, and relaxing or resizing it with learned potentials"}, "values": {"mean_charges_e": {"Co": -0.21, "Zn": 0.06}, "charges_of_unlike_sites_e": {"Co1": -0.21, "Co2": -0.11, "Co3": -0.3, "Zn1": 0.04, "Zn2": 0.05, "Zn3": 0.08, "Zn4": 0.04, "Zn5": 0.08, "Zn6": 0.05, "Zn7": 0.09, "Zn8": 0.05}, "mean_basin_volumes_Å3": {"Co": 12.1, "Zn": 13.5}}, "ground_state": {"method": "r²SCAN", "program": "our DFT code", "energy_above_hull_meV_per_atom": 14, "magnetic_order": "ferromagnetic"}, "run_times": {"this_property": ["Our DFT code, r²SCAN single point with Bader charges (26 atoms, 256 k-points, spin-polarised): 2.5 min on 16 vCPUs (AMD EPYC)."]}}